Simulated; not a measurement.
{"formula": "VO2", "space_group": "C2/m", "property": "a calculation that gave no result", "of": {"calculation": "a swap", "settings": {"elements": "electronegative"}}, "method": {"name": "a swap, for the crystal as relaxed in r²SCAN+U (U = 1 eV on V)", "program": "dft"}, "notes": ["Those differ slightly, which adds to the error of any difference between the runs, and can by itself fail a check.", "The remaining notes are on the crystal's structure and ground state.", "A real form can lie above another if it is made at high pressure or temperature. DFT can also misrank two forms, as r²SCAN puts rutile above anatase, and hcp Co above bcc.", "r²SCAN+U can choose the wrong magnetic order, or give one to a crystal that really has none.", "A U can give moments to a compound with one d electron that really has none, as it does the metal SrVO₃, and VO₂, whose ions really pair."], "caution": "The crystal's structure or ground state is in some doubt; see the notes after the results.", "structure": {"cell": {"a": 12.042, "b": 3.653, "c": 6.475, "beta": 106.49}, "sites": [["V", "4i", 0.1015, 0, 0.1848], ["V", "4i", 0.1923, 0, 0.7672], ["O", "4i", 0.0604, 0, 0.8724], ["O", "4i", 0.1337, 0, 0.5066], ["O", "4i", 0.2691, 0, 0.1581], ["O", "4i", 0.3623, 0, 0.7895]], "relaxed_in": "r²SCAN+U (U = 1 eV on V)", "starting_structure": "a measured one from the Crystallography Open Database"}, "ground_state": {"method": "r²SCAN+U", "program": "dft", "energy_above_hull_meV_per_atom": 8, "magnetic_order": "ferromagnetic"}, "notes_on_the_results": {"notes": ["The calculation didn't finish.", "The remaining notes are on the crystal's structure and ground state.", "The crystal lies 8 meV per atom above another structure of this formula, one from our own calculations in space group P2_1/c.", "The crystal comes out as a metal with its U, which suits insulators: a U favours moments, and an order of charges or orbitals that would open a gap can be missed."]}, "run_times": {"this_calculation": ["The learned potential PET-OMat, relaxations of a supercell with an antisite pair (72 atoms, 9 defect positions): 57 s on 16 vCPUs (Intel Xeon).", "r²SCAN+U relaxation in a fixed cell, with its SCF unconverged, 4 runs (72 atoms, 24 k-points, spin-polarised): from 29 min (1 step) to 58 min (9 steps) on 16 vCPUs (AMD EPYC), summing to 3.0 h.", "r²SCAN+U relaxation in a fixed cell, unfinished, 4 runs (72 atoms, 24 k-points, spin-polarised): 5.0 h each on 32 vCPUs (AMD EPYC), summing to 20 h.", "r²SCAN+U relaxation in a fixed cell, 5 runs (72 atoms, 24 k-points, spin-polarised): from 18 min (44 steps) to 40 min (49 steps) on 16 vCPUs (AMD EPYC), summing to 2.4 h.", "r²SCAN+U single point, 5 runs (spin-polarised): from 2.4 min (12 atoms, 1,134 k-points) to 4.4 min (72 atoms, 24 k-points) on 16 vCPUs, summing to 16 min.", "r²SCAN+U single point (12 atoms, 144 k-points, spin-polarised): 38 s on 4 vCPUs (Intel Xeon 6975P-C).", "r²SCAN+U single point (72 atoms, 24 k-points, spin-polarised): 7.5 min on 16 vCPUs (AMD EPYC).", "Together these used 734 vCPU-hours."]}}